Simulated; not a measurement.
{"formula": "Ba2CuZnMn2F14", "space_group": "C2/c", "property": "electric field gradients and quadrupole couplings", "method": {"name": "r²SCAN+U (U = 3 eV on Cu and 1.7 eV on Mn)", "program": "dft", "known_error": "In our tests on 74 crystals, none a known magnet or with a U, 83 quadrupole couplings lay typically 10% from the measured ones, but small ones can be far off, and in four salts with nearly degenerate d orbitals Fe's Mössbauer splittings were mostly 1.6 to 3 times too large."}, "notes": ["The gradients are for atoms at rest. Vzz is the tensor's principal value of largest size. A coupling is the size of eQVzz/h, for the isotope's tabulated quadrupole moment Q (Stone, IAEA, INDC(NDS)-0833, 2021). A site's number counts its element's sites in the structure's order.", "The gradients are those of the magnetic state, whose order, uneven filling of the orbitals or slight distortion can give a site a gradient or an asymmetry that the structure's symmetry forbids. Where it makes a site's atoms differ, the largest is given. An NQR line leaves out the hyperfine field of that order, which would split it.", "The remaining notes are on the crystal's structure and ground state.", "In our tests on five chlorides and bromides, the gap in r²SCAN with a U was up to 1.5 eV too narrow. We have tested no fluoride, whose gap may be several eV too narrow.", "r²SCAN+U can choose the wrong magnetic order, or give one to a crystal that really has none.", "Where Cu is beyond divalent, the gap and the moments can be false: r²SCAN with a U gave both to LaCuO₃, whose films are paramagnetic metals (Wang et al., arXiv:2504.07369, 2025)."], "caution": "Some of these results are doubtful; see the notes after them.", "values": {"sites": {"Ba": {"Vzz_1e21_V_per_m2": 4.0, "asymmetry": 0.31, "isotope": "137Ba", "quadrupole_coupling_size_MHz": 22.8, "highest_NQR_line_MHz": 11.6}, "Cu": {"Vzz_1e21_V_per_m2": -22.1, "asymmetry": 0.28, "Vzz_axis": "at 89° to its shortest bond (to F)", "isotope": "63Cu", "quadrupole_coupling_size_MHz": 117, "highest_NQR_line_MHz": 59.5}, "Zn": {"Vzz_1e21_V_per_m2": -5.0, "asymmetry": 0.72, "isotope": "67Zn", "quadrupole_coupling_size_MHz": 14.7, "highest_NQR_line_MHz": 4.08}, "Mn": {"Vzz_1e21_V_per_m2": -6.92, "asymmetry": 0.59, "isotope": "55Mn", "quadrupole_coupling_size_MHz": 55.2, "highest_NQR_line_MHz": 15.6}, "F1": {"Vzz_1e21_V_per_m2": 9.59, "asymmetry": 0.8}, "F2": {"Vzz_1e21_V_per_m2": 9.83, "asymmetry": 0.62}, "F3": {"Vzz_1e21_V_per_m2": 9.51, "asymmetry": 0.45}, "F4": {"Vzz_1e21_V_per_m2": 9.03, "asymmetry": 0.34}, "F5": {"Vzz_1e21_V_per_m2": 7.41, "asymmetry": 0.23}, "F6": {"Vzz_1e21_V_per_m2": 2.65, "asymmetry": 0.82}, "F7": {"Vzz_1e21_V_per_m2": 9.77, "asymmetry": 0.18}}}, "structure": {"cell": {"a": 13.698, "b": 5.269, "c": 14.527, "beta": 93.05}, "sites": [["Ba", "8f", 0.1865, 0.4412, 0.1256], ["Cu", "4a", 0, 0, 0], ["Zn", "4e", 0, 0.9485, 0.25], ["Mn", "8f", 0.1183, 0.4936, 0.3747], ["F", "8f", 0.0044, 0.3962, 0.6624], ["F", "8f", 0.0481, 0.064, 0.127], ["F", "8f", 0.0774, 0.2969, 0.4907], ["F", "8f", 0.1133, 0.2171, 0.291], ["F", "8f", 0.1357, 0.2223, 0.9556], ["F", "8f", 0.1647, 0.2684, 0.7714], ["F", "8f", 0.2455, 0.4153, 0.4082]], "relaxed_in": "r²SCAN+U (U = 3 eV on Cu and 1.7 eV on Mn)", "starting_structure": "a calculated one from the Materials Project"}, "ground_state": {"method": "r²SCAN+U", "program": "dft", "energy_above_hull_meV_per_atom": 22, "magnetic_order": "ferrimagnetic", "kind_of_order_is_decided_in_this_method": false}, "notes_on_the_results": {"notes": ["By Löwdin's projections, Cu's d orbitals hold 9.16 electrons, and dxy + dx²−y² − (dxz + dyz)/2 − dz² is −0.76, with z along the axis of Vzz. These counts move charge from anions to cations, so they compare only between sites with like neighbours, and to about 0.03 electron. A positive imbalance makes Vzz more positive, but uneven p orbitals, which aren't counted, often outweigh it.", "Where the asymmetry is near 1, Vzz's sign and axis say little.", "The remaining notes are on the crystal's structure and ground state.", "The magnetic order is undecided, since the lowest states are too close to rank with confidence.", "The electrons with a U may settle in several states, and this is the lowest that a search found in this cell."]}, "run_times": {"this_property": ["r²SCAN+U single point with electric field gradients (40 atoms, 80 k-points, spin-polarised): 1.7 min on 16 vCPUs (AMD EPYC).", "r²SCAN+U single point (40 atoms, 80 k-points, spin-polarised): 2.3 min on 16 vCPUs (AMD EPYC).", "Together these used 63 vCPU-minutes."]}}